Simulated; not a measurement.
{"formula": "LaAlO3", "space_group": "R-3c", "property": "a dopant's or impurity's charge states, levels and formation energy", "of": {"defect": "Be on Al's site"}, "series": ["Guests on Al's site in LaAlO3 (R-3c)", "Be on Al's site in different crystals"], "results": {"r²SCAN": {"method": {"name": "r²SCAN supercell at one k-point, searched from several starting structures in PBEsol, corrected for its size, and set against HSE06's band edges", "program": "VASP 6.6.1 for the supercells and the alignment of the band edges, and our DFT code for the host's permittivities, gap in HSE06 and competing phases, with our own scripts for the search, the relaxations and the size correction", "known_error": "As it's run here, 23 levels of single acceptors were 0.20 eV from measured ones on average, or 48% of their mean depth, and mostly too deep. It gave no value for 1 more, which may be the harder ones. The tests of the method as it's run here weren't blind: the calculation, and our rules for which values count, were refined after results on those cases had been seen, though nothing was fitted to them. With earlier builds and no larger supercell, a blind test missed our pass mark on 15 acceptors, whose depths were 0.20 eV from measured ones on average (75% of the mean depth), and mostly too large. Localised holes have come out as much as 0.8 eV too deep, which for Zn in Ga₂O₃ was 108% of the measured depth. Formation energies were checked only for 8 interstitial 3d metals in Si, and were 0.43 eV (16%) from measured ones on average, and mostly too low.", "formation_energies": "They are VASP's, all lowered by 0.04 eV, which is our DFT code's difference from it on single points at a charge of −1, each with its own elements. That is because VASP's PAW files here are lighter."}, "values": {"host_band_gap_in_HSE06_eV": 5.32, "stable_charges": [1, 0, -1], "further_charges_may_be_stable": true, "transition_levels": [{"charges": "+1/0", "rests_on": "the carrier's orbital in the distorted cell without it, which avoids self-interaction", "above_valence_band_eV": 0.82, "below_conduction_band_eV": 4.5}, {"charges": "0/-1", "rests_on": "the carrier's orbital in the distorted cell without it, which avoids self-interaction", "above_valence_band_eV": 0.84, "below_conduction_band_eV": 4.48, "kind": "hole localised at the defect"}], "formation_energy_with_fermi_level_at_valence_band_top_eV": {"+1": 1.74, "0": 2.55, "-1": 3.39}, "formation_energy_with_fermi_level_in_mid_gap_eV": 0.73, "growth_for_these_energies": {"favours_the_defect": "most", "chemical_potentials_from_elements_at_0_K_eV": {"Be": -4.85, "Al": -7.22}, "in_equilibrium_with": ["O₂ gas at 1000 K and 1 bar", "solid BeO from the Materials Project", "solid La₂O₃ from the Materials Project"]}, "unpaired_electrons": {"+1": 0, "0": 1, "-1": 0}, "capture_of_a_carrier": {"charge_before": 0, "captures": "electron", "zero_phonon_line_eV": 4.48, "relaxation_energy_eV": 0.9, "mean_phonon_energy_meV": 61, "huang_rhys_factor": 14.7, "classical_barrier_to_nonradiative_capture_eV": 3.57, "emission_peak_if_radiative_eV": 3.58, "emission_width_at_300_K_eV": 0.61}}, "bader_charges": {"method": "Bader's partition of r²SCAN's density in our DFT code, on VASP's structures and spins, in units of e. They are usually much smaller than formal charges.", "by_the_cell's_charge": {"+1": {"guest": 1.77, "atom_that_it_replaces": 2.6, "nearest_neighbours": [{"element": "O", "count": 4, "mean_charge": -1.39, "in_the_perfect_crystal": -1.58}]}, "−1": {"guest": 1.79, "atom_that_it_replaces": 2.6, "nearest_neighbours": [{"element": "O", "count": 6, "mean_charge": -1.55, "in_the_perfect_crystal": -1.58}]}}}, "second_code": {"method": "Our DFT code repeated the stable states in r²SCAN as single points on VASP's structures and spins, with its own PAW files and its own energies of the elements. It then searched each for a lower electronic state, with the spin free and the atoms held. The structures, the band edges, any change in a larger supercell and any hydrogen-like estimate are taken from the first calculation, so those aren't checked. For a localised carrier only the closed shell at its structure was repeated, since its energy is taken from that.", "levels_above_valence_band": {"(+1/0)": {"VASP_eV": 0.82, "dft_eV": 0.89}, "(0/−1)": {"VASP_eV": 0.84, "dft_eV": 0.84, "difference_as_percent_of_the_gap": 0.0}}, "formation_energy_from_the_elements_in_mid_gap": {"VASP_eV": 3.15, "dft_eV": 3.11}, "search_by_charge": {"+1": "It found no state more than 0.05 eV lower.", "−1": "It found no state more than 0.05 eV lower."}}}, "HSE06": {"method": {"name": "HSE06 supercell at one k-point, with the atoms relaxed from where r²SCAN left them after a search in PBEsol, and also from where the other hybrid did, and corrected for its size", "program": "Our DFT code, after the semilocal runs in VASP 6.6.1, with our own scripts for the search, the relaxations and the size correction", "known_error": "As it's run here, 22 levels of single acceptors were 0.12 eV from measured ones on average, or 29% of their mean depth. It gave no value for 2 more, which may be the harder ones. The tests of the method as it's run here weren't blind: the calculation, and our rules for which values count, were refined after results on those cases had been seen, though nothing was fitted to them. It usually binds a localised hole less deeply than the study in r²SCAN does."}, "values": {"host_band_gap_eV": 5.48, "stable_charges": [3, 1, -1], "further_charges_may_be_stable": true, "transition_levels": [{"charges": "+3/+1", "above_valence_band_eV": 0.85, "below_conduction_band_eV": 4.63}, {"charges": "+1/-1", "above_valence_band_eV": 0.98, "below_conduction_band_eV": 4.5}]}}, "DD-RSH-CAM": {"method": {"name": "DD-RSH-CAM supercell at one k-point, with the atoms relaxed from where r²SCAN left them after a search in PBEsol, and also from where the other hybrid did, and corrected for its size", "program": "Our DFT code, after the semilocal runs in VASP 6.6.1, with our own scripts for the search, the relaxations and the size correction", "known_error": "As it's run here, 20 levels of single acceptors were 0.53 eV from measured ones on average, or 122% of their mean depth, and mostly too deep. We count that as a miss. It gave no value for 4 more, which may be the harder ones. The tests of the method as it's run here weren't blind: the calculation, and our rules for which values count, were refined after results on those cases had been seen, though nothing was fitted to them. Localised holes have come out over 1 eV too deep, which for Li in MgO is over 150% of the measured depth."}, "values": {"host_band_gap_eV": 6.42, "stable_charges": [3, 2, 1, -1], "transition_levels": [{"charges": "+3/+2", "above_valence_band_eV": 1.63, "below_conduction_band_eV": 4.79}, {"charges": "+2/+1", "above_valence_band_eV": 1.64, "below_conduction_band_eV": 4.78}, {"charges": "+1/-1", "above_valence_band_eV": 1.81, "below_conduction_band_eV": 4.61}], "further_charges_may_be_stable": true}}}, "formation_energy_from_the_elements_in_mid_gap": {"about": "The guest comes from its element at 0 K, and any atom that it replaces returns to its own, so no compound limits their chemical potentials. The Fermi level is in the middle of HSE06's gap, and each method has its own lowest charge there. The elements have r²SCAN's structures and magnetic orders in each method, but for weak moments and moves worth under 0.05 eV, and any change that r²SCAN found in a larger supercell is added in each. Unless it's noted otherwise, the r²SCAN and rev-vdW-DF2 values are VASP's, shifted by our DFT code's difference from it on single points in r²SCAN. The HSE06 value comes from the same code and supercells as its levels, with no dispersion forces. The rev-vdW-DF2 value comes from single points in VASP on r²SCAN's structures and spins, at each charge within 0.5 eV of the lowest in r²SCAN. HSE06's and rev-vdW-DF2's formation energies haven't been checked against measurements.", "r²SCAN": {"program": "VASP, shifted towards our DFT code", "charge": -1, "energy_eV": 3.11}, "HSE06": {"program": "our DFT code", "charge": -1, "energy_eV": 3.02, "by_charge_with_fermi_level_at_valence_band_top_eV": {"+3": 2.12, "+1": 3.81, "−1": 5.76}}, "rev-vdW-DF2": {"program": "VASP, shifted towards our DFT code", "charge": -1, "energy_eV": 2.68}, "agreement": {"on_the_sign": "they agree", "spread_eV": 0.43, "spread_as_percent_of_the_mean_size": 15}}, "explaining_quantities": {"about": "These are for the first supercell, and the charges that came out stable, except those whose energy is only an estimate. Each functional relaxes from the last one's structure, and stops once it's predicted to gain under 8 meV more (16 in r²SCAN, after its first step), so distances may be a few hundredths of an Å off its own minimum, or still the last one's. One k-point can split bonds that should be equal, by as much as 6% for a soft centre in a narrow gap, and so a splitting of that size doesn't show a real distortion. A guest's move off its site may be false too. Orbitals are Kohn–Sham ones at the supercell's one k-point, which misses the band edges, and count from that functional's own valence-band top with no correction for the cell's charge, so they aren't transition levels. The nearest atoms needn't all be bonded.", "host_band_edges_on_r²SCAN's_structure_with_the_mean_potentials_aligned": {"r²SCAN": {"valence_band_top_eV": 0.0, "conduction_band_bottom_eV": 4.39}, "HSE06": {"valence_band_top_eV": -0.78, "conduction_band_bottom_eV": 4.54}}, "host_static_permittivity_in_r²SCAN_principal_values": [26.1, 26.1, 29.2], "r²SCAN": {"moments_and_shares": "within VASP's atomic spheres", "nearest_atoms_of_the_replaced_atom_Å": {"O": [1.9, 1.9, 1.9, 1.9, 1.9, 1.9]}, "by_charge": {"+1": {"nearest_atoms_Å": {"O": [1.65, 1.67, 1.72, 2.24, 2.48]}, "guest_off_its_site_Å": 0.53, "largest_move_of_a_host_atom_Å": 1.16, "the_cell's_moment_μB": 0, "highest_filled_orbital": {"eV": 0.02, "percent_on_the_guest": 0}, "lowest_empty_orbital": {"eV": 3.66, "percent_on_the_guest": 0}}, "0": {"nearest_atoms_Å": {"O": [1.68, 1.8, 1.9, 1.93, 1.98, 2.21]}, "guest_off_its_site_Å": 0.25, "largest_move_of_a_host_atom_Å": 0.08, "percent_of_the_trapped_carrier_on_the_guest": 0}, "-1": {"nearest_atoms_Å": {"O": [1.87, 1.89, 1.9, 1.92, 1.92, 1.95]}, "guest_off_its_site_Å": 0.04, "largest_move_of_a_host_atom_Å": 0.08, "the_cell's_moment_μB": 0, "highest_filled_orbital": {"eV": -0.01, "percent_on_the_guest": 0}, "lowest_empty_orbital": {"eV": 4.74, "percent_on_the_guest": 0}}}}, "HSE06": {"moments_and_shares": "Hirshfeld's and Voronoi's, in our DFT code", "nearest_atoms_of_the_replaced_atom_Å": {"O": [1.9, 1.9, 1.91, 1.91, 1.91, 1.91]}, "by_charge": {"+3": {"nearest_atoms_Å": {"O": [1.63, 1.68, 2.35], "La": [2.81]}, "guest_off_its_site_Å": 0.56, "largest_move_of_a_host_atom_Å": 1.68, "the_cell's_moment_μB": 0, "highest_filled_orbital": {"eV": -0.12, "percent_on_the_guest": 0}, "lowest_empty_orbital": {"eV": 5.28, "percent_on_the_guest": 1}}, "+1": {"nearest_atoms_Å": {"O": [1.65, 1.66, 1.72, 2.25]}, "guest_off_its_site_Å": 0.55, "largest_move_of_a_host_atom_Å": 1.21, "the_cell's_moment_μB": 0, "highest_filled_orbital": {"eV": 0.03, "percent_on_the_guest": 0}, "lowest_empty_orbital": {"eV": 5.48, "percent_on_the_guest": 1}}, "-1": {"nearest_atoms_Å": {"O": [1.87, 1.89, 1.9, 1.92, 1.92, 1.95]}, "guest_off_its_site_Å": 0.04, "largest_move_of_a_host_atom_Å": 0.09, "the_cell's_moment_μB": 0, "highest_filled_orbital": {"eV": -0.01, "percent_on_the_guest": 0}, "lowest_empty_orbital": {"eV": 5.91, "percent_on_the_guest": 0}}}}, "DD-RSH-CAM": {"moments_and_shares": "Hirshfeld's and Voronoi's, in our DFT code", "nearest_atoms_of_the_replaced_atom_Å": {"O": [1.9, 1.9, 1.9, 1.9, 1.91, 1.91]}, "by_charge": {"+3": {"nearest_atoms_Å": {"O": [1.68, 2.36], "La": [2.8]}, "guest_off_its_site_Å": 0.57, "largest_move_of_a_host_atom_Å": 1.7, "the_cell's_moment_μB": 0, "highest_filled_orbital": {"eV": -0.14, "percent_on_the_guest": 0}, "lowest_empty_orbital": {"eV": 6.51, "percent_on_the_guest": 1}}, "+2": {"nearest_atoms_Å": {"O": [1.63, 1.68, 2.35, 2.55]}, "guest_off_its_site_Å": 0.58, "largest_move_of_a_host_atom_Å": 1.63, "the_cell's_moment_μB": 1, "moment_on_the_guest_μB": 0.0, "highest_filled_orbital": {"eV": -0.12, "percent_on_the_guest": 0}, "lowest_empty_orbital": {"eV": 4.01, "percent_on_the_guest": 0}}, "+1": {"nearest_atoms_Å": {"O": [1.64, 1.65, 1.71, 2.27, 2.53]}, "guest_off_its_site_Å": 0.56, "largest_move_of_a_host_atom_Å": 1.27, "the_cell's_moment_μB": 0, "highest_filled_orbital": {"eV": 0.03, "percent_on_the_guest": 0}, "lowest_empty_orbital": {"eV": 6.69, "percent_on_the_guest": 1}}, "-1": {"nearest_atoms_Å": {"O": [1.87, 1.9, 1.91, 1.93, 1.93, 1.96]}, "guest_off_its_site_Å": 0.04, "largest_move_of_a_host_atom_Å": 0.08, "the_cell's_moment_μB": 0, "highest_filled_orbital": {"eV": -0.02, "percent_on_the_guest": 0}, "lowest_empty_orbital": {"eV": 6.93, "percent_on_the_guest": 0}}}}}, "structure": {"host": {"relaxed_in": "r²SCAN", "relaxed_by": "our DFT code", "cell": {"a": 5.369, "c": 13.111}, "sites": [["La", "6a", 0, 0, 0.25], ["Al", "6b", 0, 0, 0], ["O", "18e", 0.47, 0, 0.25]], "starting_structure": "a measured one from the Crystallography Open Database"}, "defect_in_r²SCAN": {"supercell_vectors_Å": [[-5.369, 3.1, 8.74], [-5.369, -3.1, -8.74], [0.0, -6.199, 8.74]], "the_16_nearest_atoms_from_the_guest_by_charge_Å": {"+1": [["O", 1.33, 0.06, -0.92], ["O", 0.13, 1.1, 1.22], ["O", -1.28, 0.59, -0.9], ["O", -0.64, -1.59, 0.12], ["O", -1.46, -1.12, 1.29], ["O", 1.4, -1.33, 1.55], ["La", -0.02, 2.72, -0.87], ["La", -0.02, -0.43, -3.08], ["La", 2.64, 1.02, 1.34], ["La", -2.68, 1.14, 1.29], ["Al", 2.65, 1.06, -1.94], ["La", 2.72, -1.99, -0.79], ["La", 0.08, -0.47, 3.45], ["Al", -2.71, 1.12, -1.96], ["Al", 0.0, 2.61, 2.4], ["La", -2.82, -2.04, -0.86]], "0": [["O", -1.23, -0.5, 1.03], ["O", 0.03, -1.4, -1.13], ["O", -1.09, 1.03, -1.16], ["O", 1.45, -0.75, 1.01], ["O", 0.34, 1.69, 0.98], ["O", 1.65, 0.8, -1.23], ["La", -2.47, -1.38, -1.16], ["La", 0.17, -2.93, 1.01], ["La", 0.19, 0.14, 3.15], ["La", -2.49, 1.68, 1.0], ["La", 0.16, 0.15, -3.29], ["La", 2.84, -1.41, -1.11], ["La", 0.16, 3.22, -1.16], ["La", 2.85, 1.69, 1.03], ["Al", -2.51, -1.4, 2.12], ["Al", 0.18, -2.94, -2.25]], "-1": [["O", 1.39, 0.63, -1.07], ["O", -1.29, 0.87, -1.07], ["O", 0.12, 1.54, 1.11], ["O", -0.15, -1.59, -1.07], ["O", 1.27, -0.91, 1.12], ["O", -1.43, -0.68, 1.13], ["La", -0.02, -0.03, -3.19], ["La", -0.02, 3.02, -1.05], ["La", 2.61, 1.5, 1.1], ["La", 2.61, -1.53, -1.05], ["La", -2.63, -1.54, -1.04], ["La", -2.64, 1.48, 1.1], ["La", -0.01, -0.02, 3.23], ["La", -0.01, -3.05, 1.09], ["Al", 2.67, 1.54, -2.16], ["Al", -2.71, 1.52, -2.16]]}}}, "notes": {"on all the methods": ["Charges from +3 to −1 were calculated, in a supercell of 80 atoms whose images lie 10.7 Å apart. There, at one mean-value k-point, away from Γ, VASP relaxed 54 defect structures with PBEsol, and then, with r²SCAN, the best at each charge that the defect held. A relaxation stops, often at its first step in the second functional, once it is predicted to gain under 4 meV more in the first or 8 meV in the second (16 after its first step), and that gain is counted. One that runs out of steps may have up to 50 meV left. The size correction (after Kumagai and Oba) uses a static permittivity of 26 to 29 by axis. Of the structures in PBEsol, 28 began from random distortions, at charges of +2, +1 and −1, and 21 of these came to no usable end. Where PBEsol left other forms near the best there, the lowest few were relaxed in r²SCAN too. Last, four in PBEsol began from the best structure of a nearby charge. That stage, with its finds carried to nearby charges, lowered the first supercell's own state by 0.13 eV at +3 and 0.11 eV at +2.", "With r²SCAN, VASP also ran the states that are stable or nearly so in a larger supercell, of 200 atoms whose images lie 14.2 Å apart, but not every run there finished and came to rest. So they all keep the first cell's energies.", "Much of the conduction-band bottom lies on La, whose 4f levels r²SCAN misplaces, so the defect's levels are less sure than usual.", "Only the nearest neighbours are listed, so longer bonds may be left out.", "Every value leaves out spin–orbit coupling, which in r²SCAN hardly changes the host's gap.", "The host was relaxed with its symmetry kept. On a coarser k-mesh that both codes took, VASP's gap with the supercell's PAW files differs from our DFT code's in HSE06 by +0.005 eV (+0.1%), and in DD-RSH-CAM by +0.012 eV (+0.2%).", "DD-RSH-CAM's share of exact exchange comes from the electronic permittivity in r²SCAN, and wasn't made self-consistent. Fitted to the screening in the random-phase approximation on r²SCAN's bands, its inverse range is 1.53 Å⁻¹.", "The search can still miss a lower structure. In 91 settled defects of a random sample, twelve further random starting structures at each charge that they held lowered the least energy at some Fermi level by over 0.1 eV in 11, in r²SCAN's first supercell. The median of those falls was 0.4 eV (17% of the gap), and the largest 1.9 eV. Counting unstable charges too, 27 of 424 states fell by over 0.1 eV. This record's values include no such further random structures.", "At a charge of +3 and +2, the stage with random starts replaced the search's earlier state, for a gain of under 0.5 eV. That earlier state didn't go on to any larger supercell or hybrid, where it could be the lower. ", "To scale any error here, 0.1 eV is 1.9% of this crystal's gap in HSE06. The tests and other runs of ours that the methods' notes cite mostly used earlier builds of the programs."], "on r²SCAN": ["Aligned by the mean electrostatic potential, HSE06's valence-band top lies 0.78 eV below r²SCAN's, and its conduction-band bottom 0.14 eV above r²SCAN's, whose gap is 4.39 eV with the supercell's settings. Unless it is said below, a deep level stays put while those edges move, so its depth changes by that edge's shift.", "At the level (0/−1) the hole is localised on a pair of O that were 2.69 Å apart. Its energy is taken from the orbital that it empties, in the distorted cell with that orbital filled, since r²SCAN would spread it out, and moves with the valence-band top from r²SCAN to HSE06.", "At a charge of −1, it has 6 O at 1.87 to 1.95 Å, where Al had 6 O at 1.90 Å. At a charge of 0 the defect has the localised hole. It is shared by two O, which close from 2.69 to 2.54 Å and hold 43% and 18% of its orbital.", "At a charge of 0 the defect can capture an electron from the conduction-band bottom, which frees 4.48 eV. The atoms then move, by 2.1 amu^½ Å in mass-weighted distance, and give 0.90 eV to phonons, so the emission peaks at 3.58 eV. Of that relaxation, 0.38 eV is the correction for the cell's size, mostly for the ions' polarisation beyond it. The motion and its forces are only those within the cell. By the forces that set off that motion, the phonons' mean energy is 61 meV, and so the Huang–Rhys factor is 15. That makes the band 0.55 eV wide at half its height in the cold, and 0.61 eV at 300 K. The two states' parabolas cross 3.6 eV up, which is the classical barrier to capture without light. Any error in HSE06's gap passes into these energies. Stiff modes rule the phonons' mean energy, so the Huang–Rhys factor is a lower bound. In our tests of an earlier version of this method in GaN, emission peaks were 0.15 to 0.9 eV too low, or 4 to 26% of its gap.", "These further numbers aren't settled. A state at a charge of +2 isn't counted, since this method can't put a further, loosely held hole on the same footing as the trapped first one. If it is counted, then by r²SCAN's own states, at +3, +2, +1, 0 and −1, without the trapped one, (+2/−1) lies 0.86 eV above the valence-band top.", "By this method a hole also traps itself in the perfect crystal, by 0.36 eV, so no more than the rest of its depth binds it to the defect.", "O₂ is taken as no richer than at 1000 K and 1 bar, and all else is at 0 K. With the Fermi level less than 1.92 eV below the conduction-band bottom its energy is below zero, so it would form until it had pushed the Fermi level back.", "The charge 0 is stable by only 0.01 eV, which is within this method's error, so it may not be stable at all. HSE06 often makes so wide a gap too narrow, by a few tenths of an eV or, in the widest, by over 2 eV, so levels may lie further from one edge or both than is given, and one just inside the true gap may be missed. The edges' error also passes into the formation energies of charged states, and of those with a shallow or localised carrier.", "The chemical potentials rest on energies at 0 K in r²SCAN, by our DFT code, of the elements, the host and any competing phases, each relaxed within its symmetry and searched for lower magnetic states in small cells. Those phases were picked from lists of known and predicted crystals by earlier calculations and learned potentials' estimates, so one may have been missed. Unmeasured cells that seem to be only the host with a little of the guest weren't counted.", "Between the charges +1 and −1 this Be's Bader charge changes by only 0.02 e, so the carriers that make that difference probably lie mostly on the host's atoms.", "This Be has no valence electron left to give once the defect's charge is −1, so at +1 the further holes are on the host's atoms."], "on HSE06": ["Our DFT code then relaxed the perfect cell and eight of the defect's structures in HSE06, on the same lattice. The perfect cell's atoms moved by up to 0.03 Å, which gained 0.03 eV, and the defect's structures were given the same moves beforehand. The valence-band top and the gap of 5.48 eV are HSE06's by our DFT code for the crystal's own cell, whose atoms were relaxed likewise, but on a k-mesh and with its symmetry kept. That widened the gap by 0.16 eV.", "At each structure's end our DFT code searched for a lower electronic state, with the net spin free. The atoms were held in that search, so it can miss a state that is lower only once they have moved. For the states that count it found none more than 0.03 eV lower.", "At a charge of +3 the defect was also relaxed from the structure and spin that it has in DD-RSH-CAM, which gave the state that counts, whose gain on relaxing is from there. At a charge of 0 the defect was also relaxed from the structure and spin that it has in DD-RSH-CAM, which gave no clearly lower state that it holds tightly.", "As the Fermi level rises through the gap, the defect's charge goes from +3 to +1, then −1. (+3/+1) lies 0.85 eV above the valence-band top and 4.63 eV below the conduction-band bottom. It takes more than one electron at once, but there the charge +2 lies 0.05 eV higher, so near that a negative U isn't shown. (+1/−1) lies 0.98 eV above the valence-band top and 4.50 eV below the conduction-band bottom. It takes more than one electron at once (negative U), and there the charge 0 lies 0.40 eV higher.", "Counting from the valence-band top, the study from r²SCAN's energies, in HSE06's gap of 5.32 eV on r²SCAN's structure, has (+1/0) at 0.82 eV; (0/−1) at 0.84 eV. That study's energy at a charge of 0 isn't plain r²SCAN's, whose self-interaction tends to spread a carrier. The trapped hole's energy is taken from its orbital, as calculated in the same structure without that carrier.", "At a charge of −1, it has 6 O at 1.87 to 1.95 Å, where Al had 6 O at 1.91 Å.", "The defect's own relaxation in HSE06 gained 0.02 eV at +3, 0.07 eV at +2, 0.05 eV at +1, 0.09 eV at 0 and 0.01 eV at −1. With self-interaction taken out, the study in r²SCAN traps a hole 0.84 eV from the valence-band top, at a charge of 0. Methods can differ by half an eV or more on such a carrier, even on one structure.", "The following capture's numbers are only for information, and aren't settled, since one of its two states isn't counted as stable. At a charge of 0 the defect can capture an electron from the conduction-band bottom, which frees 4.90 eV. The atoms then move, by 3.0 amu^½ Å in mass-weighted distance, and give 1.30 eV to phonons, so the emission peaks at 3.60 eV. Of that relaxation, 0.38 eV is the correction for the cell's size, mostly for the ions' polarisation beyond it. The motion and its forces are only those within the cell. By the forces that set off that motion, the phonons' mean energy is 62 meV, and so the Huang–Rhys factor is 21. That makes the band 0.67 eV wide at half its height in the cold, and 0.73 eV at 300 K. The two states' parabolas cross 2.5 eV up, which is the classical barrier to capture without light. Any error in HSE06's gap passes into these energies. This capture is at the level (0/−1), 0.58 eV above the valence-band top and 4.90 eV below the conduction-band bottom. That isn't among the levels above, since the state at a charge of 0 misses being stable by 0.40 eV where it comes nearest. In that state, with one unpaired electron and 81% of the atoms' spin on two O, it has 4 O at 1.61 to 1.91 Å, where Al had 6 O at 1.91 Å (of which 2 O are now 2.17 to 2.43 Å away), and lies 0.4 Å off the site.", "HSE06 often makes so wide a gap too narrow, by a few tenths of an eV or, in the widest, by over 2 eV, so levels may lie further from one edge or both than is given, and one just inside the true gap may be missed.", "At a charge of +3, some of the holes are in a bond between the host's own O atoms. In HSE06 the lowest such bond that we found in the perfect crystal, calculated likewise, has its own level (+2/0) 0.11 eV above the valence-band top. To move two of the defect's holes into one far away would cost 1.50 eV at +3 (by that bond's energy in the first supercell). The perfect crystal wasn't tried with several such bonds, which may attract each other, so a level at which a second one forms may still be the host's.", "This Be has no valence electron left to give once the defect's charge is −1, so at +1 and +3 the further holes are on the host's atoms."], "on DD-RSH-CAM": ["Our DFT code then relaxed the perfect cell and seven of the defect's structures in DD-RSH-CAM, on the same lattice. The perfect cell's atoms moved by up to 0.02 Å, which gained 0.02 eV, and the defect's structures were given the same moves beforehand. The valence-band top and the gap of 6.42 eV are DD-RSH-CAM's by our DFT code for the crystal's own cell, whose atoms were relaxed likewise, but on a k-mesh and with its symmetry kept. That widened the gap by 0.10 eV. DD-RSH-CAM's share of exact exchange falls from 100% at short range to 23% at long range, which is the inverse of the crystal's electronic permittivity, and is half way between at 0.3 Å.", "At each structure's end our DFT code searched for a lower electronic state, with the net spin free. The atoms were held in that search, so it can miss a state that is lower only once they have moved. For the states that count it found none more than 0.03 eV lower.", "At a charge of +3 the defect was also relaxed from the structure and spin that it has in HSE06, which gave no clearly lower state that it holds tightly.", "As the Fermi level rises through the gap, the defect's charge goes from +3 to +2, then +1, then −1. (+3/+2) lies 1.63 eV above the valence-band top and 4.79 eV below the conduction-band bottom. (+2/+1) lies 1.64 eV above the valence-band top and 4.78 eV below the conduction-band bottom. (+1/−1) lies 1.81 eV above the valence-band top and 4.61 eV below the conduction-band bottom. It takes more than one electron at once (negative U), and there the charge 0 lies 0.30 eV higher.", "Counting from the valence-band top, the study from r²SCAN's energies, in HSE06's gap of 5.3 eV, has (+1/0) at 0.82 eV; (0/−1) at 0.84 eV. That puts (+1/0) 4.50 eV and (0/−1) 4.48 eV below HSE06's conduction-band bottom. That study's energy at a charge of 0 isn't plain r²SCAN's, whose self-interaction tends to spread a carrier. The trapped hole's energy is taken from its orbital, as calculated in the same structure without that carrier.", "At a charge of −1, it has 6 O at 1.87 to 1.96 Å, where Al had 6 O at 1.90 Å.", "The defect's own relaxation in DD-RSH-CAM gained 1.82 eV at +3, 0.12 eV at +2, 0.08 eV at +1, 0.53 eV at 0 and 0.01 eV at −1. With self-interaction taken out, the study in r²SCAN traps a hole 0.84 eV from the valence-band top, at a charge of 0. Methods can differ by half an eV or more on such a carrier, even on one structure.", "The following capture's numbers are only for information, and aren't settled, since one of its two states isn't counted as stable. At a charge of 0 the defect can capture an electron from the conduction-band bottom, which frees 4.91 eV. The atoms then move, by 4.3 amu^½ Å in mass-weighted distance, and give 1.48 eV to phonons, so the emission peaks at 3.43 eV. Of that relaxation, 0.40 eV is the correction for the cell's size, mostly for the ions' polarisation beyond it. The motion and its forces are only those within the cell. By the forces that set off that motion, the phonons' mean energy is 66 meV, and so the Huang–Rhys factor is 23. That makes the band 0.74 eV wide at half its height in the cold, and 0.80 eV at 300 K. The two states' parabolas cross 2.0 eV up, which is the classical barrier to capture without light. Any error in DD-RSH-CAM's gap passes into these energies. This capture is at the level (0/−1), 1.51 eV above the valence-band top and 4.91 eV below the conduction-band bottom. That isn't among the levels above, since the state at a charge of 0 misses being stable by 0.30 eV where it comes nearest.", "The charge +2 is stable by only 0.01 eV, which is within this method's error, so it may not be stable at all. In our tests on oxides of Zn, Cd or main-group metals, DD-RSH-CAM's gap was usually wider than the measured one, in nine of them by 0.7 eV on average. So this gap may be too wide, and levels may lie nearer one edge or both than is given.", "The search didn't go past a charge of +3, at which two O are bonded to each other. Such a state can often take a further hole, so a higher charge may be stable.", "The search can miss holes that are trapped on separate anions, and the hybrid was given a further start for them only where its notes say so, on one choice of atoms. So a state with several holes may lie lower than any here, by some tenths of an eV or more, which would move or add levels on the valence band's side.", "At a charge of +3, some of the holes are in a bond between the host's own O atoms. In DD-RSH-CAM the lowest such bond that we found in the perfect crystal, calculated likewise, has its own level (+2/0) 0.89 eV above the valence-band top. To move two of the defect's holes into one far away would cost 1.51 eV at +3 (by that bond's energy in the first supercell). The perfect crystal wasn't tried with several such bonds, which may attract each other, so a level at which a second one forms may still be the host's.", "This Be has no valence electron left to give once the defect's charge is −1, so at +1 and +3 the further holes are on the host's atoms."]}, "run_times": ["HSE06 single point, with a search for lower states, in our DFT code, 2 runs (80 atoms): 124 to 240 s each on 8 vCPUs (AMD EPYC).", "HSE06 relaxation, with a search for lower states, in our DFT code, 10 runs (80 atoms): 300 to 3,112 s each on 8 vCPUs (AMD EPYC, Intel Xeon).", "HSE06 band edges of the host in our DFT code (10 atoms): 9 s on 16 vCPUs (AMD EPYC).", "HSE06 relaxation of the host's own cell in our DFT code (10 atoms): 35 s on 8 vCPUs (Intel Xeon).", "HSE06 band edges of the host in our DFT code (10 atoms): 36 s on 8 vCPUs (Intel Xeon).", "DD-RSH-CAM single point, with a search for lower states, in our DFT code, 2 runs (80 atoms): 151 to 349 s each on 8 vCPUs (AMD EPYC).", "DD-RSH-CAM relaxation, with a search for lower states, in our DFT code, 9 runs (80 atoms): 354 to 4,503 s each on 8 vCPUs (AMD EPYC, Intel Xeon).", "DD-RSH-CAM band edges of the host in our DFT code (10 atoms): 19 s on 16 vCPUs (AMD EPYC).", "DD-RSH-CAM relaxation of the host's own cell in our DFT code (10 atoms): 54 s on 8 vCPUs (Intel Xeon).", "DD-RSH-CAM band edges of the host in our DFT code (10 atoms): 38 s on 8 vCPUs (AMD EPYC).", "HSE06 single point of a reference in our DFT code, 2 runs (1 to 2 atoms): 10 to 11 s each on 8 vCPUs (AMD EPYC).", "r²SCAN single point, with a search for lower states, in our DFT code, 4 runs (80 atoms): 42 to 51 s each on 8 vCPUs (AMD EPYC).", "r²SCAN single point of a reference in our DFT code, 2 runs (1 to 2 atoms): 3 s each on 8 vCPUs (AMD EPYC)."]}